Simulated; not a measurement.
{"formula": "Ba2Ag2ZnO2Se2", "space_group": "I4/mmm", "property": "electric field gradients and quadrupole couplings", "method": {"name": "r²SCAN", "program": "dft", "known_error": "In our tests on 74 crystals, 83 quadrupole couplings of various elements lay typically 10% from the measured ones, and within 25% four times in five, though small ones can be far off."}, "notes": ["The gradients are for atoms at rest. Vzz is the tensor's principal value of largest size. A coupling is the size of eQVzz/h, for the isotope's tabulated quadrupole moment Q (Stone, IAEA, INDC(NDS)-0833, 2021).", "The remaining notes are on the crystal's structure and ground state.", "r²SCAN puts Cu's and Ag's filled d levels too high, so such a compound's gap is typically 0.6 to 1.1 eV too narrow, and can close."], "caution": "The crystal's structure or ground state is in some doubt; see the notes after the results.", "structure": {"cell": {"a": 4.226, "c": 20.275}, "sites": [["Ag", "4d", 0, 0.5, 0.25], ["Ba", "4e", 0, 0, 0.4134], ["Zn", "2a", 0, 0, 0], ["O", "4c", 0, 0.5, 0], ["Se", "4e", 0, 0, 0.1621]], "relaxed_in": "r²SCAN", "starting_structure": "a calculated one from the Open Quantum Materials Database"}, "values": {"sites": {"Ag": {"Vzz_1e21_V_per_m2": -1.68, "asymmetry": 0.0}, "Ba": {"Vzz_1e21_V_per_m2": 0.34, "asymmetry": 0.0, "isotope": "137Ba", "quadrupole_coupling_size_MHz": 1.94, "highest_NQR_line_MHz": 0.971}, "Zn": {"Vzz_1e21_V_per_m2": 13.3, "asymmetry": 0.0, "Vzz_axis": "along c", "isotope": "67Zn", "quadrupole_coupling_size_MHz": 39.2, "highest_NQR_line_MHz": 11.8}, "O": {"Vzz_1e21_V_per_m2": 8.1, "asymmetry": 0.42, "isotope": "17O", "quadrupole_coupling_size_MHz": 5.01, "highest_NQR_line_MHz": 1.46}, "Se": {"Vzz_1e21_V_per_m2": 13.1, "asymmetry": 0.0}}}, "ground_state": {"method": "r²SCAN", "program": "dft", "energy_above_hull_meV_per_atom": 42, "magnetic_order": "none"}, "notes_on_the_results": {"notes": ["The remaining notes are on the crystal's structure and ground state.", "Another structure of this formula, one from the Materials Project in space group Cmce, lies 21 meV per atom below the crystal."]}, "run_times": {"this_property": ["r²SCAN single point with electric field gradients (9 atoms, 243 k-points): 9 s on 4 vCPUs (AMD EPYC)."]}}